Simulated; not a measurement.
{"step": "CH3CH2CHC* → CH3CHCHC* + H*", "face": "Rh(211)", "about": "Part of a network of reactions for the thermal atomic layer deposition of Rh on itself. The slab was cut from the crystal at rev-vdW-DF2's lattice (a = 3.811 Å), and is 8.4 Å thick, with its lowest 50% of atoms held. It has (111) terraces three atoms wide, between (100) steps. In rev-vdW-DF2's tests of this slab with Cl, CO and an adatom, a finer k-mesh than the energies' moved an energy of adsorption by up to 0.02 eV (1.3%), a wider cell (where the site was the same) by 0.006 eV (0.4%), and more held layers by 0.03 eV (1.7%), where the percentages are of those energies' mean size. The clean slab has no moment in rev-vdW-DF2, but r²SCAN+rVV10 has a magnetic state that is 2 meV an atom lower, which isn't used.", "method": "Plane-wave PAW DFT in our DFT code. rev-vdW-DF2 made the structures and vibrations, from starts that learned potentials proposed, and r²SCAN+rVV10, optB88-vdW and RPBE are single points on those structures. optB88-vdW is close kin to rev-vdW-DF2, so their agreement shows little, and RPBE has no dispersion, so it binds large fragments too weakly. A star marks what is adsorbed. Each fragment is alone in its cell on a clean face, where a film that grows is crowded and rough. Energies are electronic, with no zero-point energy unless they say so. The slab is Rh72, with its lowest 36 atoms held, in a cell of 1.07 nm² by 25 Å, with a dipole correction. Its k-mesh is 2×2 shifted for structures and 3×3 for energies, which are extrapolated from a Gaussian smearing of 0.2 eV. Each energy had a search for lower electronic states. rev-vdW-DF2's also tested for a magnet, and the other methods have spin only where it found one. Wavenumbers are with the slab held still, so by the reduced mass the stretch of a bond to one of its atoms is too low, by up to about half where that atom is much the lighter. Reactants and products are each at their lowest found, and apart, from runs that aren't among those timed here. Atoms count as bonded within 1.22 times the sum of their covalent radii plus 0.1 Å, and hollows of different stacking aren't told apart.", "search": "The learned potential PET-MAD began 18 scans and 40 guesses with the bonds half made, and refined the lowest, which it also tried at 24 other places. Another learned potential climbed from 32 copies of the lowest tops. DFT tried 2 of the lowest paths, and a lower one may exist. Moves between sites and conformers are taken to be faster than the step. One calculator jumped between all these structures, which is the likely cause of any warning on its trajectory's energy.", "known_errors": ["Against 15 barriers of small molecules on Ru, Rh, Ir and NiAl, derived from measurements (three are those of functionals that match molecular beams, one of them RPBE), the mean absolute error was 0.41 eV (46% of the mean size) in rev-vdW-DF2, 0.50 (55%) in r²SCAN+rVV10, 0.35 (39%) in optB88-vdW and 0.16 (18%) in RPBE. On average rev-vdW-DF2 put the 7 from the gas 0.56 eV (77%) too low, the 5 splittings on the surface 0.29 eV (31%) too low and the 3 recombinations 0.28 eV (22%) too high. In rev-vdW-DF2, 29 differences between them of over 0.2 eV (0.87 on average) were 58% off, and 86% had the right sign. So rev-vdW-DF2 missed our pass mark (0.2 eV and 25%, with differences under 50% off and 85% right in sign). RPBE met it. Trends between faces are barely tested. No measured case had a halogen, a precursor or a large ligand, or was on Mo or a silicide.", "A random 162 steps were searched again on PET-MAD alone, about three times as hard and from another seed. In rev-vdW-DF2 its top was over 0.1 eV lower (about 14% of a typical barrier) in 24, and that much higher in 11. Only 10 of the lower ones were converged saddles that lead to the products, and those were at most 0.5 eV lower.", "As a test of the program alone, VASP made r²SCAN+rVV10 single points on the same structures for 1099 steps of smaller fragments without spin. Its barriers differed from our DFT code's by a mean 0.004 eV (0.6% of their mean size), and by at most 0.03."], "outcome": "The top is a saddle that was converged on DFT's forces, with a negative curvature along its mode. DFT relaxations from its two sides gave the structures before and after it. Those could stop at 0.05 eV/Å, so either may be a shelf and no true minimum.", "top_above_the_reactants_eV": {"rev-vdW-DF2": 0.16, "r²SCAN+rVV10": 0.14, "optB88-vdW": 0.26, "RPBE": 0.28, "range": "0.14 eV, 67% of their mean size (0.12 eV without RPBE)"}, "reaction_energy_eV": {"rev-vdW-DF2": -0.46, "r²SCAN+rVV10": -0.54, "optB88-vdW": -0.38, "RPBE": -0.31, "range": "0.23 eV, 54% of their mean size (0.16 eV without RPBE)", "signs": "agree"}, "rates": {"about": "By transition-state theory, at kT/h over the highest in free energy of the top and the two sides, with no tunnelling, diffusion or count of equivalent paths. Where two fragments meet, a constant is per site, and is to be multiplied by both coverages. The adsorbate's atoms vibrate harmonically on a rigid slab, with imaginary modes and those under 50 cm⁻¹ raised to that, which understates the entropy of what is loosely bound.", "°C": [200, 300, 400], "forward": {"rev-vdW-DF2_zero_point_change_to_the_top_eV": -0.13, "rev-vdW-DF2_prefactor_over_the_top_at_300_°C_per_s": "1.9e+12", "log10_rate_constant_per_s": {"rev-vdW-DF2": [11.9, 12.0, 12.1], "r²SCAN+rVV10": [12.2, 12.3, 12.3], "optB88-vdW": [10.9, 11.1, 11.4], "RPBE": [10.7, 11.0, 11.2], "range": [1.5, 1.3, 1.1], "range_without_RPBE": [1.3, 1.2, 0.9]}}, "backward": {"rev-vdW-DF2_zero_point_change_to_the_top_eV": 0.01, "rev-vdW-DF2_prefactor_over_the_top_at_300_°C_per_s": "4.0e+12", "log10_rate_constant_per_s": {"rev-vdW-DF2": [5.9, 7.0, 7.9], "r²SCAN+rVV10": [5.3, 6.6, 7.5], "optB88-vdW": [5.6, 6.8, 7.7], "RPBE": [6.2, 7.3, 8.1], "range": [0.9, 0.7, 0.6], "range_without_RPBE": [0.6, 0.4, 0.4]}}}, "in_rev-vdW-DF2": {"apart": {"CH3CH2CHC*": "C to 3 Rh; C to 1 Rh", "CH3CHCHC*": "C to 3 Rh; C to 2 Rh; C to 1 Rh", "H*": "H to 2 Rh"}, "along_the_path": {"before": {"eV_against_the_top_on_the_structures_mesh": -0.05, "parting_C4–H6_Å": 1.2, "bonded": "C to 3 Rh; C to 1 Rh (×2); H to 1 Rh"}, "top": {"eV_against_the_top_on_the_structures_mesh": 0.0, "parting_C4–H6_Å": 1.4, "bonded": "C to 3 Rh; C to 1 Rh (×2); H to 1 Rh"}, "after": {"eV_against_the_top_on_the_structures_mesh": -0.55, "parting_C4–H6_Å": 2.85, "bonded": "C to 3 Rh; C to 2 Rh; C to 1 Rh; H to 3 Rh"}}, "at_the_top": {"bonds_to_the_slab_Å": {"C1–Rh(s)": [2.0, 2.0, 2.01], "C2–Rh(s)": [2.2], "C4–Rh(s)": [2.27], "H6–Rh(s)": [1.73]}, "own_bonds_Å": {"C1–C2": 1.45, "C2–C4": 1.48, "C4–H6": 1.4, "C4–C7": 1.52}, "bader_charge_e": -0.31, "bader_charges_e": {"C1": -0.32, "C2": -0.12, "C4": -0.05, "C7": 0.04}, "work_function_eV": {"clean": 5.15, "with_it": 4.5}, "d_band_centre_of_the_bonded_atoms_when_clean_eV": -1.8, "largest_move_of_a_slab_atom_Å": 0.15, "wavenumbers_cm-1": "590i 63 137 200 247 269 325 432 452 466 574 645 784 899 1002 1061 1103 1123 1162 1225 1314 1363 1433 1444 1592 2872 2940 2964 3011 3031", "structure_Å": "C1 0.00 0.00 0.08; C2 -0.71 -0.58 1.20; H3 -0.17 -1.33 1.81; C4 -1.81 0.12 1.90; H5 -1.76 1.21 1.75; H6 -3.06 0.10 1.28; C7 -2.11 -0.32 3.32; H8 -2.18 -1.41 3.39; H9 -1.31 0.03 3.99; H10 -3.06 0.11 3.67; Rh(s) -1.21 0.64 -1.39; Rh(s) 0.91 -1.12 -1.31; Rh(s) 1.23 1.45 -0.57; Rh(s) -2.55 -1.09 0.13"}}, "run_times": ["a search for a fragment's poses with the learned potential PET-MAD (82 atoms): 532 s on 16 vCPUs (AMD EPYC).", "a search for a step's saddles with the learned potential PET-MAD (82 atoms): 1,513 s on 16 vCPUs (Intel Xeon).", "rev-vdW-DF2 search for a saddle and its ends in our DFT code, with the learned potential PET-MAD choosing the steps (82 atoms): 805 s on 16 vCPUs (AMD EPYC).", "rev-vdW-DF2 relaxation of a slab in our DFT code (72 atoms): 34 s on 16 vCPUs (AMD EPYC).", "rev-vdW-DF2 single point on a slab in our DFT code, with a search for lower electronic states, 3 runs (72 to 82 atoms): 25 to 1,478 s each on 16 vCPUs (AMD EPYC, Intel Xeon).", "r²SCAN+rVV10 single point on a slab in our DFT code, with a search for lower electronic states, 2 runs (72 to 82 atoms): 122 to 186 s each on 16 vCPUs (AMD EPYC).", "optB88-vdW single point on a slab in our DFT code, with a search for lower electronic states, 2 runs (72 to 82 atoms): 38 to 58 s each on 16 vCPUs (AMD EPYC).", "RPBE single point on a slab in our DFT code, with a search for lower electronic states, 2 runs (72 to 82 atoms): 29 to 76 s each on 16 vCPUs (AMD EPYC).", "searches for saddles and their ends with a learned potential, and not DFT (82 atoms): 16 s on one shared H100.", "rev-vdW-DF2 force constants of an adsorbate by finite differences in our DFT code, 2 runs (82 atoms): 604 to 1,612 s each on 16 vCPUs (AMD EPYC, Intel Xeon)."]}